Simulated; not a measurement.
{"formula": "Ni4B3", "space_group": "Pnma", "property": "relaxed structure and ground state", "method": {"name": "MS2", "program": "VASP 6.6.1", "in_general": "The crystal is relaxed with density functional theory in VASP, a plane-wave PAW code, using MS2, a meta-GGA functional, with spin. DFT starts from a learned potential's guess (PET-MAD or PET-OMat) where that lies near the starting structure, and from the starting structure too where the guess goes far. A few collinear magnetic orders are tried wherever a moment survives, and the relaxation keeps the starting symmetry unless such an order lowers it. All this is at 0 K, for perfectly ordered crystals, without zero-point energy, spin–orbit coupling, a Hubbard U or long-range dispersion forces. VASP gives the energies, forces and stresses, and our own optimiser moves the atoms and the cell, with the stress corrected for the finite cutoff. In our tests, runs on one structure settled in states up to 0.17 eV per atom apart, and volumes were up to 8% too small."}, "values": {"volume_Å3_per_atom": 8.18, "density_g_per_cm3": 7.75, "formation_energy_eV_per_atom": -0.19, "band_gap_eV": 0.0, "magnetic_order": "none"}, "structure": {"cell": {"a": 11.84, "b": 2.962, "c": 6.531}, "sites": [["Ni", "4c", 0.0507, 0.25, 0.2508], ["Ni", "4c", 0.1241, 0.25, 0.6728], ["Ni", "4c", 0.3002, 0.25, 0.8843], ["Ni", "4c", 0.3501, 0.25, 0.4945], ["B", "4c", 0.0248, 0.25, 0.9381], ["B", "4c", 0.242, 0.25, 0.1855], ["B", "4c", 0.4615, 0.25, 0.9788]], "relaxed_in": "MS2", "starting_structure": "a measured one from the Crystallography Open Database", "before_relaxation": {"space_group": "Pnma", "cell": {"a": 11.954, "b": 2.982, "c": 6.568}, "sites": [["Ni", "4c", 0.0503, 0.25, 0.249], ["Ni", "4c", 0.1244, 0.25, 0.6675], ["Ni", "4c", 0.2998, 0.25, 0.8788], ["Ni", "4c", 0.3516, 0.25, 0.4912], ["B", "4c", 0.0315, 0.25, 0.9328], ["B", "4c", 0.2435, 0.25, 0.1792], ["B", "4c", 0.4644, 0.25, 0.9815]]}}, "measured": ["Measured at an unlisted temperature: a = 11.954 Å, b = 2.982 Å and c = 6.568 Å (Acta Chemica Scandinavica, 1967; COD 1510943). The relaxed volume is 2.2% smaller. In the measured cell, the relaxed fractional coordinates put every atom within 0.09 Å of its measured place. One B atom's 2 nearest B in the measured crystal lie at a mean of 1.89 Å, and in the relaxed one the same atoms lie at a mean of 1.79 Å. Either the calculation or the measurement may be at fault, since published coordinates are often much less sure than the cell."], "notes_on_the_results": {"notes": ["Relaxed Ni₄B₃: space group Pnma, 28 atoms in the primitive cell, 8.18 Å³ per atom, 7.75 g/cm³", "Neighbours: Ni1 has 7 B at 2.06 to 2.30 Å and 6 Ni (2 at 2.46, 2 at 2.53 and 2 at 2.59 Å). Ni2 has 6 B (1 at 2.09, 3 at 2.17 and 2 at 2.20 Å) and 7 Ni (1 at 2.50, 2 at 2.56 and 4 at 2.59 Å). Ni3 has 4 B (1 at 2.01, 2 at 2.03 and 1 at 2.08 Å) and 8 Ni at 2.42 to 2.61 Å. Ni4 has 6 B at 2.11 to 2.39 Å and 7 Ni at 2.42 to 2.61 Å. B1 and B3 have 2 B at 1.76 to 1.79 Å (112 to 114° apart) and 7 Ni at 2.01 to 2.20 Å. B2 has 9 Ni at 2.03 to 2.39 Å.", "Formation energy: −0.190 eV per atom, from ferromagnetic fcc Ni (space group Fm-3m) and α-rhombohedral B (space group R-3m).", "Magnetism: no moments. No lower state came from starting with parallel or opposed spins.", "Band gap (MS2): none, so it is a metal. The density of states at the Fermi level, averaged over about 0.1 eV, is 0.40 per eV per atom."]}, "run_times": {"this_calculation": ["The learned potential PET-OMat, first guess at the structure, which DFT may not use (28 atoms): 8 s on 4 vCPUs (Intel Xeon).", "VASP, MS2 single point, 2 runs (28 atoms, light settings): 20 min (24 k-points, spin-polarised) and 26 min (96 k-points) on 4 vCPUs (AMD EPYC).", "VASP, MS2 single point, 11 runs: from 11 min (28 atoms, 96 k-points, spin-polarised, light settings) to 69 min (56 atoms, 72 k-points, spin-polarised, light settings) on 16 vCPUs, summing to 3.4 h.", "The learned potential PET-OMat, finite-difference Hessian to precondition DFT's relaxation (28 atoms): 10 s on 4 vCPUs (Intel Xeon).", "VASP, MS2 relaxation (28 atoms, 96 k-points, 5 steps): 47 min on 16 vCPUs (AMD EPYC).", "VASP, MS2 single point with band energies (28 atoms, 198 k-points, bands at 128 k-points): 68 min on 16 vCPUs (AMD EPYC).", "Together these used 89 vCPU-hours."]}}